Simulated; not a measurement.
{"material": "amorphous SiO₂/largely crystalline HfO₂ with an oxide layer of 75% Nb and 25% Ta", "family": "dipole layers between amorphous silica and largely crystalline hafnia", "design": {"dopant": "Ta", "codopant": "Nb", "share": 75}, "added_cations_1e14_per_cm2": {"Nb": 5.44, "Ta": 1.81}, "method": "Learned potentials made this structure. NEP89 quenched the two films, and PET-MAD relaxed them, and then, with every mass set to 25 u, melted the middle of the stack at 5000 K, held it at 3200 K for 4.5 ps, cooled it to 1400 K in 9 ps and then to 100 K, and relaxed it. r²SCAN at 500 eV (PAW, Γ point, dipole correction) then relaxed it for up to 12 steps, towards 0.12 eV/Å. Atoms tagged 0 stayed where the potentials put them, and those tagged 2 moved as one body. The undoped stacks' and crystalline oxides' values were calculated beforehand in the DFT code, with the same PAW files. A threshold shift is the vacuum step of a blank, which is the same stack with a layer of HfO₂, less this stack's.", "check_against_measurements": "This method missed its check: for six elements, differences between mean shifts were 0.32 V off, where 0.25 was allowed and predicting no change gives 0.44. That supports a large change's direction, and not its size. The other quantities are unchecked. No measured shift was compared for Nb.", "limits": "There is no silicon channel, gate metal or fixed charge, and the layer was put at the interface by hand. The potentials have no explicit long-range electrostatics. PET-MAD's energies favour large dipoles more than r²SCAN's do, so it probably exaggerates differences between layers. The slab's free faces can set its gap. The melt's height is fixed by an assumed volume for each oxide, which the added thickness mostly repeats.", "note": "This is one small glass. Its step scatters from glass to glass by 0.6 to 1.2 V, depending on the layer, so only the mean of many is a prediction. A state's shares are as the DFT code divides it among the atoms, and another division would give other shares.", "zero_of_the_shifts": "The blank only adds HfO₂ to HfO₂, which should shift nothing, yet its vacuum step lies 0.26 ± 0.05 V from that of the stack with no layer, for an unknown cause. So the zero of these shifts is unsure by about that much, and those from the blank were mostly more negative than the measured ones.", "threshold_shift_of_all_cells_V": {"mean": -0.292, "standard_error": 0.065, "cells": 128, "mean_from_the_stack_with_no_layer": -0.027}, "r2SCAN": {"vacuum_step_hafnia_less_silica_eV": -1.053, "slab_gap_eV": 3.407, "highest_filled_state_shares": {"O": 0.92, "Si": 0.0, "Hf": 0.05, "Nb": 0.0, "Ta": 0.02}, "lowest_empty_state_shares": {"O": 0.3, "Si": 0.03, "Hf": 0.0, "Nb": 0.66, "Ta": 0.0}, "threshold_shift_V": -0.336, "largest_force_left_eV_per_angstrom": 0.116, "dopants": {"Nb": {"effective_coordination_number": 4.67, "oxygen_bond_angstrom": 1.915, "share_of_its_oxygens_on_Si": 0.25, "share_of_its_oxygens_on_Hf": 0.5}, "Ta": {"effective_coordination_number": 4.52, "oxygen_bond_angstrom": 1.904, "share_of_its_oxygens_on_Si": 0.22, "share_of_its_oxygens_on_Hf": 0.56}}, "Si_O_Si_bridges": 44, "oxygens_on_one_Si": 8, "O_O_bonds": 0}, "structure_from_the_learned_potentials": {"cell_angstrom": [10.5, 10.5, 30.0], "elements": "O O O Si O O Si Si O O O O O O Si O O Si Si O O O Si O O Si Si Si Si O O O Si Si O O O O O O O O O Si O Si O O O O O O Si Si Si O Si O Si O Si O O Si O Si Si O O O O O O O Hf O O O Hf O O O Hf O O O O Hf Hf Hf O Hf Hf Hf O Hf Hf O Hf O Hf Hf O O O Hf Hf O O O O O Hf O O O Hf O O O Hf Hf O Hf O Hf Hf O O O O O O O O O Hf O O O O O O O O Nb O O O O O O O O O O Nb O Nb O O Ta O Nb O O Nb O O Ta O Nb", "tags": "0010101110110011100001100000111101010111100011001100110001111111000011002121222112111212221121211121112122122111121222122221211111122211222212121111111111111111111111111111", "positions_angstrom": [[1.993, 1.491, 8.981], [4.124, 2.274, 7.584], [0.718, 8.226, 14.494], [9.264, 4.665, 6.06], [8.305, 8.689, 9.999], [5.684, 2.677, 5.553], [4.793, 9.731, 9.605], [3.666, 4.128, 11.303], [2.623, 8.188, 12.348], [8.797, 4.752, 7.614], [6.636, 6.622, 18.938], [0.729, 5.77, 9.813], [2.145, 7.383, 8.044], [10.11, 0.345, 8.736], [6.576, 5.137, 10.882], [9.353, 8.681, 12.781], [3.506, 3.534, 9.817], [0.971, 0.713, 7.974], [4.201, 2.12, 5.978], [4.209, 0.537, 5.616], [8.827, 8.846, 6.07], [3.69, 2.875, 12.32], [8.741, 10.163, 9.363], [0.707, 1.694, 6.691], [6.186, 9.282, 6.049], [2.077, 8.446, 6.812], [9.853, 7.606, 6.379], [4.667, 9.713, 6.437], [4.688, 2.156, 13.351], [6.443, 8.864, 12.066], [7.714, 4.416, 11.782], [6.679, 4.636, 9.331], [0.854, 7.152, 9.009], [8.984, 3.502, 11.4], [7.365, 2.613, 7.683], [5.062, 4.948, 11.394], [4.688, 10.034, 8.025], [5.623, 8.336, 9.675], [0.281, 6.584, 12.32], [1.018, 8.309, 10.141], [4.823, 0.546, 13.024], [10.065, 7.369, 8.006], [2.804, 2.816, 5.405], [7.881, 3.848, 8.601], [3.313, 9.643, 10.28], [7.568, 2.022, 13.547], [1.689, 9.894, 7.416], [1.978, 3.761, 7.682], [10.464, 4.08, 11.629], [7.096, 6.632, 10.979], [3.549, 8.567, 6.136], [7.71, 10.076, 8.073], [6.06, 10.426, 12.157], [0.861, 5.402, 11.398], [2.926, 2.761, 8.551], [8.186, 3.61, 5.387], [1.425, 3.113, 6.297], [5.673, 0.28, 10.569], [2.045, 9.092, 11.124], [2.986, 7.021, 16.417], [6.911, 8.164, 10.653], [8.812, 0.448, 10.8], [8.889, 2.362, 12.606], [10.159, 7.438, 13.552], [9.304, 6.249, 5.643], [7.235, 2.443, 6.061], [7.643, 9.903, 6.462], [7.726, 0.898, 5.771], [8.795, 3.191, 9.812], [2.424, 5.091, 11.682], [0.268, 4.088, 5.726], [0.856, 7.983, 5.828], [8.269, 4.849, 24.561], [9.362, 8.299, 20.897], [1.725, 3.096, 24.185], [6.538, 3.167, 18.887], [8.267, 1.35, 24.556], [0.254, 10.097, 22.799], [9.64, 8.346, 23.086], [4.078, 1.405, 20.935], [4.112, 10.112, 19.054], [0.252, 3.098, 22.798], [5.436, 8.398, 19.262], [6.65, 10.098, 18.979], [9.399, 4.848, 21.042], [2.976, 10.104, 22.602], [4.067, 8.336, 20.97], [1.726, 10.097, 24.187], [1.726, 6.596, 24.181], [6.976, 6.597, 24.189], [6.194, 2.742, 13.096], [2.696, 3.014, 20.398], [4.392, 8.349, 23.083], [2.767, 10.068, 20.507], [3.02, 8.349, 24.553], [8.113, 10.097, 20.463], [7.973, 6.642, 20.53], [3.905, 2.77, 18.719], [6.973, 3.096, 24.185], [1.006, 8.947, 17.286], [7.948, 3.111, 20.534], [1.16, 10.253, 15.877], [0.577, 1.348, 24.613], [6.85, 4.865, 20.746], [3.02, 4.846, 24.551], [9.64, 1.347, 23.086], [10.366, 1.557, 18.823], [5.829, 8.351, 24.613], [5.502, 3.096, 22.795], [1.594, 8.424, 20.136], [9.339, 1.428, 20.883], [9.045, 7.78, 17.116], [5.446, 1.239, 19.278], [2.978, 6.599, 22.597], [6.853, 8.371, 20.763], [5.504, 6.599, 22.799], [4.387, 1.346, 23.086], [0.579, 4.85, 24.611], [5.061, 5.009, 17.124], [8.228, 10.097, 22.602], [6.975, 10.097, 24.185], [9.638, 4.848, 23.086], [8.27, 8.347, 24.559], [5.435, 4.991, 19.198], [0.579, 8.344, 24.612], [2.698, 6.646, 20.405], [10.452, 8.227, 18.775], [8.394, 1.533, 17.848], [1.415, 6.219, 18.693], [0.343, 1.145, 17.0], [9.345, 3.424, 19.059], [8.226, 6.597, 22.603], [0.254, 6.596, 22.791], [5.828, 4.847, 24.61], [5.329, 8.249, 17.197], [1.533, 4.875, 20.857], [4.391, 4.847, 23.081], [5.826, 1.346, 24.612], [2.973, 3.093, 22.598], [3.019, 1.349, 24.561], [4.07, 4.684, 20.765], [8.224, 3.101, 22.601], [2.804, 0.94, 16.572], [5.506, 10.098, 22.793], [4.13, 6.654, 19.081], [9.8, 10.458, 12.486], [2.882, 9.42, 14.916], [4.501, 7.034, 14.4], [6.865, 6.56, 15.671], [7.962, 4.456, 16.851], [1.033, 10.252, 11.733], [9.211, 6.486, 14.427], [1.242, 3.293, 18.942], [1.807, 5.862, 14.534], [9.662, 10.056, 19.092], [7.392, 0.459, 13.03], [2.762, 7.761, 14.237], [1.576, 1.134, 20.119], [0.161, 4.851, 19.496], [7.759, 2.202, 15.119], [6.825, 1.379, 20.744], [3.749, 2.437, 16.69], [2.517, 3.9, 16.537], [1.753, 5.584, 16.345], [9.436, 6.386, 19.118], [4.254, 2.52, 14.841], [5.078, 6.73, 16.258], [10.426, 5.357, 16.668], [5.598, 1.774, 17.059], [7.364, 2.689, 16.969], [10.367, 0.395, 14.165], [8.649, 6.253, 16.244]]}, "structure_after_r2SCAN": {"cell_angstrom": [10.5, 10.5, 30.0], "elements": "O O O Si O O Si Si O O O O O O Si O O Si Si O O O Si O O Si Si Si Si O O O Si Si O O O O O O O O O Si O Si O O O O O O Si Si Si O Si O Si O Si O O Si O Si Si O O O O O O O Hf O O O Hf O O O Hf O O O O Hf Hf Hf O Hf Hf Hf O Hf Hf O Hf O Hf Hf O O O Hf Hf O O O O O Hf O O O Hf O O O Hf Hf O Hf O Hf Hf O O O O O O O O O Hf O O O O O O O O Nb O O O O O O O O O O Nb O Nb O O Ta O Nb O O Nb O O Ta O Nb", "tags": "0010101110110011100001100000111101010111100011001100110001111111000011002121222112111212221121211121112122122111121222122221211111122211222212121111111111111111111111111111", "positions_angstrom": [[1.993, 1.491, 8.981], [4.124, 2.274, 7.584], [0.599, 8.205, 14.4], [9.264, 4.665, 6.06], [8.285, 8.683, 9.982], [5.684, 2.677, 5.553], [4.776, 9.707, 9.594], [3.66, 4.133, 11.27], [2.557, 8.156, 12.271], [8.797, 4.752, 7.614], [6.414, 6.466, 18.676], [0.759, 5.755, 9.784], [2.145, 7.383, 8.044], [10.11, 0.345, 8.736], [6.577, 5.124, 10.884], [9.297, 8.676, 12.648], [3.514, 3.591, 9.768], [0.971, 0.713, 7.974], [4.201, 2.12, 5.978], [4.209, 0.537, 5.616], [8.827, 8.846, 6.07], [3.636, 2.81, 12.193], [8.736, 10.155, 9.349], [0.707, 1.694, 6.691], [6.186, 9.282, 6.049], [2.077, 8.446, 6.812], [9.853, 7.606, 6.379], [4.667, 9.713, 6.437], [4.663, 2.122, 13.212], [6.383, 8.818, 12.04], [7.738, 4.42, 11.773], [6.673, 4.618, 9.334], [0.854, 7.152, 9.009], [8.997, 3.503, 11.374], [7.365, 2.613, 7.683], [5.066, 4.927, 11.402], [4.688, 10.034, 8.025], [5.605, 8.312, 9.646], [0.226, 6.583, 12.223], [0.965, 8.334, 10.106], [4.78, 0.498, 12.991], [10.065, 7.369, 8.006], [2.804, 2.816, 5.405], [7.881, 3.848, 8.601], [3.289, 9.633, 10.242], [7.52, 1.984, 13.41], [1.689, 9.894, 7.416], [1.978, 3.761, 7.682], [10.485, 4.054, 11.614], [7.094, 6.618, 10.955], [3.549, 8.567, 6.136], [7.71, 10.076, 8.073], [6.021, 10.379, 12.126], [0.865, 5.385, 11.369], [2.926, 2.761, 8.551], [8.186, 3.61, 5.387], [1.425, 3.113, 6.297], [5.655, 0.256, 10.545], [2.011, 9.104, 11.08], [2.824, 6.93, 16.261], [6.892, 8.144, 10.628], [8.76, 0.474, 10.751], [8.879, 2.33, 12.54], [10.054, 7.422, 13.438], [9.304, 6.249, 5.643], [7.235, 2.443, 6.061], [7.643, 9.903, 6.462], [7.726, 0.898, 5.771], [8.817, 3.2, 9.789], [2.427, 5.094, 11.678], [0.268, 4.088, 5.726], [0.856, 7.983, 5.828], [7.995, 4.718, 24.315], [9.113, 8.17, 20.652], [1.451, 2.966, 23.939], [6.341, 3.063, 18.691], [7.992, 1.219, 24.31], [-0.021, 9.967, 22.553], [9.366, 8.216, 22.84], [3.834, 1.269, 20.69], [3.882, 9.982, 18.806], [-0.023, 2.968, 22.551], [5.208, 8.272, 19.01], [6.426, 9.967, 18.734], [9.151, 4.714, 20.788], [2.702, 9.974, 22.355], [3.829, 8.203, 20.716], [1.451, 9.967, 23.941], [1.452, 6.465, 23.934], [6.702, 6.466, 23.942], [6.164, 2.668, 12.859], [2.459, 2.882, 20.168], [4.117, 8.218, 22.837], [2.536, 9.932, 20.262], [2.746, 8.219, 24.307], [7.868, 9.976, 20.216], [7.735, 6.512, 20.278], [3.726, 2.716, 18.522], [6.698, 2.966, 23.939], [0.876, 8.864, 17.14], [7.723, 2.984, 20.299], [1.066, 10.162, 15.721], [0.302, 1.218, 24.367], [6.602, 4.744, 20.534], [2.746, 4.716, 24.305], [9.365, 1.217, 22.839], [10.161, 1.438, 18.608], [5.554, 8.22, 24.367], [5.227, 2.966, 22.549], [1.366, 8.283, 19.915], [9.093, 1.311, 20.648], [8.849, 7.725, 16.898], [5.219, 1.098, 19.033], [2.704, 6.468, 22.351], [6.614, 8.233, 20.504], [5.23, 6.468, 22.552], [4.113, 1.216, 22.839], [0.304, 4.719, 24.365], [4.846, 4.786, 16.895], [7.953, 9.967, 22.356], [6.7, 9.967, 23.939], [9.363, 4.717, 22.84], [7.996, 8.217, 24.313], [5.202, 4.842, 18.999], [0.304, 8.214, 24.366], [2.481, 6.514, 20.157], [10.235, 8.132, 18.556], [8.195, 1.401, 17.666], [1.239, 6.072, 18.437], [0.201, 1.035, 16.824], [9.124, 3.314, 18.812], [7.952, 6.467, 22.357], [-0.02, 6.466, 22.545], [5.553, 4.717, 24.364], [5.149, 8.126, 16.958], [1.277, 4.769, 20.625], [4.116, 4.716, 22.835], [5.551, 1.216, 24.366], [2.698, 2.962, 22.352], [2.744, 1.218, 24.315], [3.811, 4.58, 20.544], [7.949, 2.97, 22.355], [2.669, 0.97, 16.297], [5.232, 9.968, 22.546], [3.92, 6.514, 18.825], [9.771, 10.454, 12.407], [2.814, 9.303, 14.848], [4.348, 6.845, 14.248], [6.683, 6.443, 15.462], [7.765, 4.39, 16.688], [1.02, 10.274, 11.687], [9.065, 6.464, 14.258], [1.033, 3.174, 18.722], [1.593, 5.827, 14.407], [9.445, 9.942, 18.884], [7.367, 0.411, 12.954], [2.637, 7.658, 14.146], [1.351, 1.004, 19.894], [-0.071, 4.729, 19.253], [7.636, 2.178, 14.975], [6.584, 1.251, 20.496], [3.628, 2.454, 16.475], [2.298, 3.819, 16.314], [1.553, 5.511, 16.218], [9.228, 6.27, 18.882], [4.27, 2.603, 14.68], [4.912, 6.563, 16.085], [10.215, 5.278, 16.491], [5.438, 1.66, 16.888], [7.188, 2.609, 16.815], [10.29, 0.382, 14.088], [8.461, 6.176, 16.058]]}, "run_times": ["melt and quench of 2 cells with the learned potential PET-MAD, 64 runs (172 atoms): 2,526 to 6,703 s each on 4 vCPUs (AMD EPYC, Intel Xeon).", "r²SCAN relaxation, 128 runs (172 atoms): 105 to 1,336 s each on 16 vCPUs (AMD EPYC, Intel Xeon).", "HSE06 single point, 4 runs (172 atoms): 536 to 884 s each on 16 vCPUs (AMD EPYC)."]}